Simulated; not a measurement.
{"formula": "CsNaOsO4", "space_group": "I-4", "property": "Mössbauer parameters", "of": {"nucleus": "189Os"}, "method": {"name": "r²SCAN", "program": "dft", "known_error": "These runs use's own PAW data, which differ from the ground state's."}, "notes": ["The parameters are for atoms at rest. Velocities are for the γ ray of 36.2 keV. The coupling is eQVzz, for the ground level's tabulated quadrupole moment Q of +860 mb (Stone, IAEA, INDC(NDS)-0833, 2021).", "The isomer shift is against a source of ¹⁸⁹Ir, from the density at the nucleus by a straight line that is fitted to the measured shifts of 5 sites. So few sites, none of them in an alloy, make the known error itself unsure, and three of them are complex ions, which we calculated in salts of our own choice. We haven't compared this nucleus's calculated couplings with measured ones.", "Spin–orbit coupling is left out, which can move the gradients at and beside Os. In our tests it moved some heavy elements' by next to nothing, and Bi's in Bi₂Se₃ by over half.", "The remaining notes are on the crystal's structure and ground state.", "The gap in r²SCAN is typically 20 to 30% too narrow, by our tests."], "values": {"sites": {"Os": {"isomer_shift_mm_per_s": -3.37, "quadrupole_coupling_mm_per_s": 14.01, "Vzz_1e21_V_per_m2": 19.7, "asymmetry": 0, "Vzz_axis": "along c"}}}, "structure": {"cell": {"a": 6.374, "c": 8.041}, "sites": [["Cs", "2a", 0, 0, 0], ["Na", "2b", 0, 0, 0.5], ["Os", "2c", 0, 0.5, 0.25], ["O", "8g", 0.1153, 0.264, 0.3232]], "relaxed_in": "r²SCAN", "starting_structure": "a calculated one from the Alexandria database"}, "ground_state": {"method": "r²SCAN", "program": "dft", "energy_above_hull_meV_per_atom": 87, "magnetic_order": "none"}, "notes_on_the_results": {"notes": ["By Löwdin's projections in the DFT code, Os's d orbitals hold 5.67 electrons, and dxy + dx²−y² − (dxz + dyz)/2 − dz² is −0.75, with z along the axis of Vzz. These counts move charge from anions to cations, so they compare only between sites with like neighbours, and to about 0.03 electron. A positive imbalance makes Vzz more positive, but uneven p orbitals, which aren't counted, often outweigh it."]}, "run_times": {"this_property": ["r²SCAN single point with electric field gradients (7 atoms, 6×6×6 k-mesh): 18 s on 4 vCPUs (Intel Xeon).", "r²SCAN single point (7 atoms, 6×6×6 k-mesh): 11 s on 4 vCPUs (Intel Xeon).", "Together these used 1.9 vCPU-minutes."]}}